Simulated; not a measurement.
{"material": "Al0.67Sc0.33N with B on 8.33% of the cation sites, as a (0001) film at -3% biaxial strain", "series": ["Wurtzites with 4 B on cation sites, in a cell of 48 formula units, as a film at -3% strain: the host changes", "Al0.67Sc0.33N with 4 B on cation sites, in a cell of 48 formula units, as a film: the strain changes", "Al0.67Sc0.33N with 4 X on cation sites, in a cell of 48 formula units, as a film at -3% strain: the element X changes", "Al0.67Sc0.33N with n B on cation sites, in a cell of 48 formula units, as a film at -3% strain: the number n changes"], "method": "Plane-wave PAW DFT in our DFT code, with static nuclei, in a neutral periodic cell of 48 formula units, Al28Sc16B4N48. Structures were searched with the learned potential PET-MAD, which also proposed the steps, and relaxed on r²SCAN+rVV10's forces at the k-point (¼, ¼, ¼). Values in r²SCAN, PBEsol and LDA are each relaxed again in that functional, on its own lattice, and HSE06's are single points on the r²SCAN+rVV10 structures. Energies, gaps and charges are taken on four k-points that include Γ, after a search for lower electronic states, which also tries spin in the main method, and in the others if the gap is narrow. A gap is between the last filled and the first empty level there, a defect's included. The smooth cutoff is centred at 570 eV, or 510 eV in HSE06. The film is a bulk cell with no surfaces, whose plane is held at this strain from the same composition's stress-free wurtzite phase (positive is tensile). Its height is free. The cations are in one fixed quasi-random arrangement. Coordinations are Hoppe's effective ones, with their weighted bond lengths. The layered structure is the wurtzite's own cell, relaxed with each column's mean buckling held at zero, so it needn't be a minimum. Two cells' levels are lined up by the mean electrostatic potential at their N atoms. There is no vibrational, surface or interface energy.", "known_errors": ["The checks against measurements give mean differences, for r²SCAN+rVV10 unless another method is named. Our marks were set beforehand. A value's is in brackets, and changes between compositions or stresses have to be within 50% of their size, with 80% going the right way.", "The lattice constant a, against AlScN and GaScN films: 0.8% off on 13 values (mark 1%); the changes are 31% off; 9 of 9 go the right way. This met our marks.", "The ratio c/a, against AlScN, AlBN, GaScN and ZnMgO films: 0.9% off on 20 values (mark 1.5%); the changes are 33% off; 12 of 12 go the right way. This met our marks.", "The HSE06 gap, against AlScN, AlBN, AlYN and ZnMgO films: 12% off on 13 values (mark 10%); the changes are 39% off; 7 of 8 go the right way. This missed our marks.", "The dopant's share past which rock salt is lower than wurtzite, against where it first appears in films: 33% off on 4 values (mark 25%). This missed our marks. It's 49% against 35 to 40% in AlScN, 37% against 58% in ZnMgO, and 19% against 30% in AlCrN.", "Other dopants weren't checked, nor the effects of vacancies or strain.", "VASP's r²SCAN+rVV10 differs by 1% on 7 energies (of 339 meV per formula unit on average).", "In undoped crystals, on 33 energies (of 350 meV per formula unit on average), the differences from the RPA are 3% for r²SCAN+rVV10, 5% for r²SCAN, 9% for PBEsol, 6% for LDA and 4% for HSE06.", "A doped cell's stress-free phases are searched twice, the second time harder. So a lower form may remain.", "Another quasi-random arrangement of the dopants changed 36 energies between phases by 5% on average, and 27 meV per formula unit at most."], "energy_over_the_wurtzite_phase_meV_per_formula_unit": {"layered hexagonal (held flat)": {"r²SCAN+rVV10": 313.2, "r²SCAN": 316.1, "PBEsol": 281.2, "LDA": 282.0, "HSE06": 309.2, "methods_agree_on_the_sign": "yes"}}, "lowest_of_these": {"r²SCAN+rVV10": "wurtzite", "r²SCAN": "wurtzite", "PBEsol": "wurtzite", "LDA": "wurtzite", "HSE06": "wurtzite"}, "changes": {"from": "Al0.67Sc0.33N with B on 8.33% of the cation sites, as a (0001) film at 0% biaxial strain", "the layered hexagonal (held flat) phase's energy over the wurtzite phase's, in meV per formula unit": {"r²SCAN+rVV10": 121.4, "r²SCAN": 115.4, "PBEsol": 123.6, "LDA": 129.7, "HSE06": 116.6, "methods_agree_on_the_sign": "yes"}, "the wurtzite phase's gap, in eV": {"r²SCAN+rVV10": 0.22, "r²SCAN": 0.2, "PBEsol": 0.21, "LDA": 0.24, "HSE06": 0.23, "methods_agree_on_the_sign": "yes"}, "the wurtzite phase's last filled and first empty levels, in eV": {"HSE06": [-0.11, 0.12]}}, "phases": {"wurtzite": {"search": "PET-MAD relaxed 25 starts, of which 25 kept this phase, and r²SCAN+rVV10 refined 2.", "r²SCAN+rVV10": {"a_A": 3.148, "c_A": 5.095, "c_over_a": 1.619, "mean_u": 0.3895, "least_and_most_buckling_of_a_column_A": [-0.13, 0.88], "volume_per_cation_site_A3": 21.86, "by_element": {"Al": {"coordination": 4.0, "bond_A": 1.88, "bader_charge_e": 2.5}, "Sc": {"coordination": 4.0, "bond_A": 2.062, "bader_charge_e": 1.88}, "B": {"coordination": 3.0, "bond_A": 1.498, "bader_charge_e": 2.25}, "N": {"coordination": 3.1, "bond_A": 1.823, "bader_charge_e": -2.27}}, "mean_stress_in_the_plane_GPa": -9.8}, "r²SCAN": {"a_A": 3.15, "c_A": 5.111}, "PBEsol": {"a_A": 3.154, "c_A": 5.085}, "LDA": {"a_A": 3.132, "c_A": 5.032}, "gap_eV": {"r²SCAN+rVV10": 3.0, "r²SCAN": 2.99, "PBEsol": 2.56, "LDA": 2.56, "HSE06": 3.87}}, "layered hexagonal (held flat)": {"r²SCAN+rVV10": {"a_A": 3.148, "c_A": 4.873, "c_over_a": 1.548, "mean_u": 0.5, "least_and_most_buckling_of_a_column_A": [0.0, 0.0], "volume_per_cation_site_A3": 20.91, "by_element": {"Al": {"coordination": 3.4, "bond_A": 1.814, "bader_charge_e": 2.5}, "Sc": {"coordination": 3.9, "bond_A": 2.023, "bader_charge_e": 1.86}, "B": {"coordination": 2.9, "bond_A": 1.466, "bader_charge_e": 2.27}, "N": {"coordination": 2.8, "bond_A": 1.775, "bader_charge_e": -2.27}}, "mean_stress_in_the_plane_GPa": -27.3}, "r²SCAN": {"a_A": 3.15, "c_A": 4.942}, "PBEsol": {"a_A": 3.154, "c_A": 4.785}, "LDA": {"a_A": 3.132, "c_A": 4.706}, "gap_eV": {"r²SCAN+rVV10": 2.55, "r²SCAN": 2.66, "PBEsol": 1.93, "LDA": 1.8, "HSE06": 3.36}, "last_filled_and_first_empty_levels'_shifts_from_the_wurtzite_phase_eV": {"HSE06": [0.18, -0.33]}}}, "r²SCAN+rVV10_structure_of_the_wurtzite_phase": {"cell_A": [[9.443, 0.0, 0.0], [0.0, 10.904, 0.0], [0.0, 0.0, 10.19]], "fractional_positions": {"Al": "0.0040 0.0041 0.0006; 0.1704 0.2443 0.0139; 0.9995 0.1630 0.2536; 0.9978 0.0111 0.5101; 0.1536 0.2585 0.4920; 0.9933 0.1851 0.7532; 0.1689 0.9325 0.2571; 0.9941 0.4981 0.4969; 0.0047 0.6737 0.7349; 0.1640 0.9237 0.7532; 0.3373 0.1722 0.2657; 0.5088 0.4107 0.2555; 0.5126 0.2516 0.5030; 0.3374 0.5020 0.0216; 0.5034 0.7449 0.9976; 0.5170 0.9219 0.2637; 0.5125 0.7468 0.5161; 0.5089 0.9090 0.7500; 0.8378 0.2446 0.9937; 0.6770 0.1634 0.2611; 0.6790 0.9979 0.5068; 0.8313 0.2544 0.5062; 0.6709 0.1604 0.7510; 0.8499 0.9184 0.2652; 0.6825 0.4961 0.5118; 0.8290 0.7516 0.5066; 0.6801 0.6541 0.7578; 0.8431 0.9171 0.7526", "Sc": "0.1495 0.4255 0.2191; 0.0094 0.4764 0.9048; 0.1534 0.7476 0.0230; 0.1544 0.7577 0.4710; 0.3410 0.9983 0.0056; 0.5124 0.2579 0.0078; 0.3436 0.0026 0.4958; 0.3224 0.1762 0.7412; 0.5026 0.4208 0.7521; 0.3490 0.6807 0.2513; 0.3336 0.4915 0.4766; 0.3172 0.6626 0.7480; 0.6787 0.9903 0.0072; 0.8258 0.4207 0.2393; 0.8408 0.7289 0.0082; 0.6738 0.6665 0.2572", "B": "0.1625 0.4214 0.6847; 0.9549 0.6572 0.2768; 0.7885 0.3860 0.7641; 0.6180 0.5199 0.0146", "N": "0.0027 0.0031 0.1888; 0.1681 0.2313 0.1986; 0.9910 0.1704 0.4423; 0.1457 0.4155 0.4281; 0.0019 0.0170 0.6957; 0.1419 0.2833 0.6814; 0.0072 0.1702 0.9392; 0.1784 0.4110 0.0006; 0.9752 0.5448 0.2024; 0.1701 0.7679 0.2248; 0.9727 0.6581 0.4263; 0.1549 0.9411 0.4387; 0.0374 0.5057 0.6857; 0.1542 0.7680 0.6810; 0.0045 0.6587 0.9142; 0.1616 0.9212 0.9392; 0.3483 0.0056 0.2205; 0.5090 0.2451 0.2112; 0.3334 0.1902 0.4549; 0.5291 0.4122 0.4411; 0.3395 0.9906 0.7009; 0.5143 0.2453 0.6898; 0.3327 0.1761 0.9426; 0.5070 0.4413 0.9555; 0.3492 0.4966 0.2124; 0.5228 0.7717 0.1789; 0.3485 0.6758 0.4558; 0.5256 0.9059 0.4480; 0.3068 0.4748 0.6842; 0.5151 0.7389 0.7005; 0.3354 0.6630 0.9621; 0.5088 0.9009 0.9311; 0.6827 0.0001 0.2124; 0.8382 0.2406 0.1808; 0.6730 0.1628 0.4483; 0.8343 0.4137 0.4449; 0.6749 0.9961 0.6942; 0.8231 0.2632 0.6941; 0.6786 0.1618 0.9338; 0.8180 0.3921 0.9026; 0.6479 0.4994 0.1569; 0.8608 0.7538 0.2152; 0.6697 0.6601 0.4604; 0.8435 0.9169 0.4527; 0.7016 0.4877 0.6967; 0.8342 0.7497 0.6930; 0.6553 0.6392 0.9475; 0.8539 0.9088 0.9369"}}, "run_times": ["one phase's search with PET-MAD, and its r²SCAN+rVV10 relaxations in our DFT code, 2 runs (96 atoms): 232 to 321 s each on 8 vCPUs (AMD EPYC).", "one phase's r²SCAN+rVV10 relaxations in our DFT code as a clamped film, with starts and steps from PET-MAD (96 atoms): 201 s on 8 vCPUs (AMD EPYC).", "one route's r²SCAN+rVV10 relaxations and elastic bands in our DFT code, with starts and steps from PET-MAD (96 atoms): 2,052 s on 8 vCPUs (Intel Xeon).", "r²SCAN+rVV10 single points in our DFT code, with a search for lower electronic states and Bader charges (96 atoms): 339 s on 8 vCPUs (AMD EPYC).", "the phases, bands and saddle relaxed again in r²SCAN, in our DFT code, with steps from PET-MAD (96 atoms): 1,317 s on 8 vCPUs (Intel Xeon).", "r²SCAN single points in our DFT code, with a search for lower electronic states (96 atoms): 192 s on 8 vCPUs (AMD EPYC).", "the phases, bands and saddle relaxed again in PBEsol, in our DFT code, with steps from PET-MAD (96 atoms): 441 s on 8 vCPUs (Intel Xeon).", "PBEsol single points in our DFT code, with a search for lower electronic states (96 atoms): 185 s on 8 vCPUs (Intel Xeon).", "the phases, bands and saddle relaxed again in LDA, in our DFT code, with steps from PET-MAD (96 atoms): 1,373 s on 8 vCPUs (Intel Xeon).", "LDA single points in our DFT code, with a search for lower electronic states (96 atoms): 63 s on 8 vCPUs (Intel Xeon).", "HSE06 single points in our DFT code, with a search for lower electronic states (96 atoms): 661 s on 16 vCPUs (AMD EPYC)."]}